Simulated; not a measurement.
{"formula": "BaSr3Ag", "space_group": "Cm", "property": "orbital make-up of the electronic states", "method": {"name": "r²SCAN, with Löwdin's projections of the states", "program": "our DFT code", "known_error": "In our tests on 61 crystals, our DFT code and VASP agreed within 0.05 eV on a centre and 1 point on a share nine times in ten, but another choice of orbitals often changes a share by 10 to 60% of itself, and typically moves a centre by 0.1 eV, or by 0.3 for an early metal's d and 0.7 for a metal's p."}, "notes": ["Our DFT code projects the states on free atoms' orbitals, made orthogonal by Löwdin's method, and our own script averages over energy, so counts and shares are approximate.", "A shell's centre is the mean energy of the middle 80% of its filled states, over all its element's atoms, and its marks are the means around their 10% and 90% points. Its count includes its share of the bonds, so a formally empty shell has one too.", "Energies are from the Fermi level, and states are counted down to −12 eV, or −17 for Ba 5p. A shell may have gaps between its marks, so its centre is a mean and needn't be a level. Weight in a distant band can pull a mark far out, and the centre too.", "These states are calculated without spin–orbit coupling, which would split Ba 5p.", "The remaining notes are on the crystal's structure and ground state.", "r²SCAN can give a metal moments that are too large, or that the real one lacks, and can choose the wrong order."], "caution": "The crystal's structure or ground state is in some doubt; see the notes after the results.", "structure": {"cell": {"a": 14.612, "b": 4.476, "c": 16.138, "beta": 114.39}, "sites": [["Ba", "2a", 0, 0, 0], ["Ba", "2a", 0.1133, 0, 0.2781], ["Sr", "2a", -0.0066, 0, 0.6413], ["Sr", "2a", 0.3299, 0, 0.7508], ["Sr", "2a", 0.3251, 0, 0.1301], ["Sr", "2a", 0.6657, 0, 0.5187], ["Sr", "2a", 0.6719, 0, 0.8828], ["Sr", "2a", 0.8741, 0, 0.3721], ["Ag", "2a", 0.3268, 0, 0.5092], ["Ag", "2a", 0.6739, 0, 0.1482]], "relaxed_in": "r²SCAN", "starting_structure": "a calculated one from the Alexandria database"}, "values": {"filled_shells": {"Ba 5p": {"electrons_per_atom": 6.0, "centre_eV": -14.56, "lower_mark_eV": -14.7, "upper_mark_eV": -14.4}, "Ag 4d": {"electrons_per_atom": 9.9, "centre_eV": -4.95, "lower_mark_eV": -5.0, "upper_mark_eV": -4.9}}, "shares_at_the_fermi_level_percent": null}, "ground_state": {"method": "r²SCAN", "program": "our DFT code", "energy_above_hull_meV_per_atom": 8, "magnetic_order": "ferromagnetic", "kind_of_order_is_decided_in_this_method": false}, "notes_on_the_results": {"notes": ["A run for this analysis departs from the ground state's: a moment differs by 0.36 μB. So one of the two isn't converged, or they are in different states. For that reason its figures, which follow, don't count as the crystal's values. States at the Fermi level, per eV and per atom of each element: Ba 5d 1.126, Sr 4d 0.693 and Ag 4d 0.019. So the states there are 26% Ba 5d, 49% Sr 4d and 25% in other orbitals. The d shells of Ba and Sr are wide enough to take in part of their neighbours' states, so their shares can be too high. All the states, of both spins, per eV and atom: 0.856 at the Fermi level. Below it they average 0.816 over 0.3 eV and 0.693 over 1.5 eV, and above it 1.535 and 1.475. Within 1.5 eV of the Fermi level, and averaged over about 0.1 eV, that density is highest (1.59) at +0.85 eV. It is lowest (0.54) at −0.90 eV.", "The remaining notes are on the crystal's structure and ground state.", "The crystal's relaxation moved far from the starting structure.", "The magnetic order is undecided, since no order with opposed spins was tried."]}, "run_times": {"this_property": ["Our DFT code, r²SCAN single point with density of states (10 atoms, 9×9×9 k-mesh, 16×16×16 k-mesh for the density of states, spin-polarised): 49 min on 16 vCPUs (Intel Xeon).", "Our DFT code, r²SCAN single point with density of states, 4 runs (10 atoms, 16×16×16 k-mesh for the density of states, spin-polarised): from 28 min (9×9×9 k-mesh) to 74 min (13×13×13 k-mesh) on 32 vCPUs, summing to 3.5 h.", "Our DFT code, r²SCAN single point with density of states, with its SCF unconverged (10 atoms, 9×9×9 k-mesh, 16×16×16 k-mesh for the density of states, spin-polarised): 19 min on 16 vCPUs (AMD EPYC).", "Our DFT code, r²SCAN single point with density of states, with its SCF unconverged, 6 runs (10 atoms, 13×13×13 k-mesh, 16×16×16 k-mesh for the density of states, spin-polarised): 32 to 91 min each on 32 vCPUs (AMD EPYC), summing to 5.1 h.", "Our DFT code, r²SCAN single point with density of states, out of memory, 4 runs (10 atoms, 13×13×13 k-mesh, 16×16×16 k-mesh for the density of states, spin-polarised): 6 to 9 s each on 32 vCPUs (AMD EPYC), summing to 30 s.", "Together these used 293 vCPU-hours.", "Of these, the runs added for the analysis of the shells (methods run: r²SCAN) used 157 vCPU-hours.", "Of these, the runs added for the analysis of the Fermi level (methods run: r²SCAN) used 136 vCPU-hours.", "A calculation may also rest on runs that weren't added for it."]}}